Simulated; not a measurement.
{"step": "Ru(Me-amd)2(CO)2* → Ru(Me-amd)2(CO)* + CO*", "covered_by": "NH*, 6 in the cell, or 3.8 a nm²", "abbreviations": {"Me-amd": "N,N'-dimethylacetamidinate, C4H9N2"}, "face": "Ru(0001)", "about": "Part of a network of reactions for the thermal atomic layer deposition of Ru on itself. The slab was cut from the crystal at rev-vdW-DF2's lattice (a = 2.711, c = 4.276 Å), and is 6.4 Å thick, with its lowest 50% of atoms held. In rev-vdW-DF2's tests of this slab with Cl, CO and an adatom, a finer k-mesh than the energies' moved an energy of adsorption by up to 0.01 eV (0.5%), a wider cell (where the site was the same) by 0.01 eV (0.6%), and more held layers by 0.07 eV (3.3%), where the percentages are of those energies' mean size.", "method": "Plane-wave PAW DFT in our DFT code. rev-vdW-DF2 made the structures and vibrations, from starts that learned potentials proposed, and r²SCAN+rVV10, optB88-vdW and RPBE are single points on those structures. optB88-vdW is close kin to rev-vdW-DF2, so their agreement shows little. RPBE has no dispersion, so it binds large fragments too weakly, to the slab and to each other. A star marks what is adsorbed. Energies are electronic, with no zero-point energy unless they say so. PET-MAD ran with D3 dispersion. The slab is Ru100, with its lowest 50 atoms held, in a cell of 1.59 nm² by 27.5 Å, with a dipole correction. Its k-mesh is 2×2 shifted for structures and 3×3 shifted for energies, which are extrapolated from a Gaussian smearing of 0.2 eV. Each energy had a search for lower electronic states. rev-vdW-DF2's also tested for a magnet, and the other methods have spin only where it found one. In a bond or a structure the slab's atoms are marked (s) and the layer's (l), and z is from the slab's highest atom under the layer alone. Atoms count as bonded within 1.22 times the sum of their covalent radii plus 0.1 Å, and hollows of different stacking aren't told apart. Wavenumbers are with the slab held still, so by the reduced mass the stretch of a bond to one of its atoms is too low, by up to about half where that atom is much the lighter. The layer is held still too, so the stretch of a heavy atom's bond to one of its light atoms can be several times too low. The layer's copies are spectators, and whatever the equation names is added to them. Every structure has that same count, which stay whole on the slab but are arranged anew, and its energy is taken against the layer alone, as its own search arranged it, which needn't be the lowest way. What is added can squeeze the spectators into the rest of a small cell, which can cost more than on a wide face at this coverage. Only a metal atom that is added, bare or in a complex, may bond to spectators, and not if one of its ligands is their like. Any other bond to one counts as another species, and so as another step. Whether such a layer would form, or last at a process's temperature, isn't tested here. Each reactant and product is at its lowest found, in a cell of its own with the whole layer. But Ru(Me-amd)2(CO)2* was sought by landing the free molecule, so a lower form may lie behind a barrier. A path may pass through such a form, and the values still count from the given one.", "the_layer_alone_in_rev-vdW-DF2": {"copies_by_their_bonds": {"N to 3 Ru": 6}}, "search": "The learned potential PET-MAD began 18 scans and 40 guesses with the bonds half made, tried tops in 64 further arrangements of the spectators, and refined the lowest. A further search put DFT's top on the clean face among the spectators. Another search began from a low pose of Ru(Me-amd)2(CO)2* that DFT had relaxed. DFT tried only the lowest few paths, and a lower one may exist. Moves between sites, of the spectators too, are taken to be faster than the step.", "known_errors": ["Against 15 barriers of small molecules on Ru, Rh, Ir and NiAl, derived from measurements (three are those of functionals that match molecular beams, one of them RPBE), the mean absolute error was 0.41 eV (46% of the mean size) in rev-vdW-DF2, 0.50 (55%) in r²SCAN+rVV10, 0.35 (39%) in optB88-vdW and 0.16 (18%) in RPBE. On average rev-vdW-DF2 put the 7 from the gas 0.56 eV (77%) too low, the 5 splittings on the surface 0.29 eV (31%) too low and the 3 recombinations 0.28 eV (22%) too high. In rev-vdW-DF2, 29 differences between them of over 0.2 eV (0.87 on average) were 58% off, and 86% had the right sign. So rev-vdW-DF2 missed our pass mark (0.2 eV and 25%, with differences under 50% off and 85% right in sign). RPBE met it. Trends between faces are barely tested. No measured case had a halogen, a precursor or a large ligand, or was on Mo or a silicide.", "In all 26 whole reactions that were checked against tabulated enthalpies (of metal halides, carbonyls and RuO₄), all four methods put the way from the gaseous precursor to the film too far uphill, by a mean 1.6 to 1.9 eV a molecule (47% to 57% of the mean size). Their spread doesn't show this error, and how it's shared among the steps is unknown.", "That check is of clean faces. Among spectators only two values were checked, water's binding among O on Ru and CO's barrier to burning among O on Rh (with 0.44 of a layer, against the measured 0.5), and the mean absolute error was 0.18 eV (20% of the mean size) in rev-vdW-DF2, 0.33 (37%) in r²SCAN+rVV10, 0.18 (21%) in optB88-vdW and 0.27 (30%) in RPBE. These are too few for a pass.", "A lower arrangement may exist. A fragment that is no step's reactant has seldom had such a start.", "Of 161 random states and tops on covered faces, a search twice as long from another seed found one lower by over 0.1 eV for 29 (18%), by 1.12 eV at most, and only a higher one for 25. It found one for 1 of the 2 that had none.", "In 14 random cases with no spin in the narrower cells, VASP's r²SCAN+rVV10 gave the saddles' heights over their two ends within 0.008 eV of this program's on average (1.0% of their mean size), and 0.04 eV at worst."], "outcome": "The top is a saddle that was converged on DFT's forces, with a negative curvature along its mode. DFT relaxations from its two sides gave the structures before and after it. Those could stop at 0.05 eV/Å, so either may be a shelf and no true minimum.", "top_above_the_reactants_eV": {"covered": {"rev-vdW-DF2": 0.34, "r²SCAN+rVV10": 0.35, "optB88-vdW": 0.33, "RPBE": 0.36, "range": "0.03 eV, 9% of their mean size (0.02 eV without RPBE)"}, "clean": {"rev-vdW-DF2": 0.25, "r²SCAN+rVV10": 0.33, "optB88-vdW": 0.25, "RPBE": 0.36}}, "top_above_the_free_molecule_eV": {"covered": {"rev-vdW-DF2": -3.37, "r²SCAN+rVV10": -4.11, "optB88-vdW": -3.29, "RPBE": 0.84, "range": "4.95 eV, 171% of their mean size (0.82 eV without RPBE)", "signs": "differ, but only by RPBE's"}, "clean": {"rev-vdW-DF2": -4.47, "r²SCAN+rVV10": -5.19, "optB88-vdW": -4.36, "RPBE": -0.43}}, "rise_of_the_top_from_the_clean_face_eV": {"rev-vdW-DF2": 1.09, "r²SCAN+rVV10": 1.09, "optB88-vdW": 1.06, "RPBE": 1.27, "range": "0.21 eV, 19% of their mean size (0.03 eV without RPBE)", "signs": "agree"}, "entrance": "PET-MAD pressed the molecule through the layer onto the slab and lifted it off in several ways, and DFT relaxed only the highest point of the lowest one or two, with the height of its centre held and springs that keep its bonds from stretching far, which can raise it. A point whose layer then moved by over 0.8 Å is passed over, so the easiest way in may be lower. It lay 2.1 Å from the slab, and at -0.46 eV against the free molecule in rev-vdW-DF2. So no clear barrier over the gas was seen, but the potential may hide one further in. The layer moved by up to 0.3 Å in that relaxation, so a point further in may lie higher.", "rates": {"about": "By transition-state theory, at kT/h over the highest in free energy of the top and the two sides, with no tunnelling, diffusion or count of equivalent paths. Where two fragments meet, a constant is per site, and is to be multiplied by both coverages. The adsorbate's atoms vibrate harmonically on a rigid slab, with imaginary modes and those under 50 cm⁻¹ raised to that, which understates the entropy of what is loosely bound. They leave out the layer's own vibrations and the entropy of its arrangements. The products apart have no energy here, so no rise to them is counted.", "°C": [200, 300, 400], "forward": {"rev-vdW-DF2_zero_point_change_to_the_top_eV": -0.04, "rev-vdW-DF2_prefactor_over_the_top_at_300_°C_per_s": "1.3e+13", "log10_rate_constant_per_s": {"rev-vdW-DF2": [9.8, 10.5, 10.9], "r²SCAN+rVV10": [9.7, 10.3, 10.8], "optB88-vdW": [9.9, 10.5, 10.9], "RPBE": [9.6, 10.2, 10.7], "range": [0.3, 0.3, 0.2], "range_without_RPBE": [0.2, 0.2, 0.1]}}, "from_the_gas": {"about": "Of an ideal gas that is trapped at every collision, and then either leaves or takes this step, on 15 sites a nm². It assumes a free way to where the path begins, which may be a ready hole in the layer, so the real chance may be orders of magnitude lower.", "collisions_per_site_and_s_at_10_Pa": [4500.0, 4100.0, 3700.0], "log10_chance_per_collision_if_the_way_in_is_free": {"rev-vdW-DF2": [0.0, 0.0, 0.0], "r²SCAN+rVV10": [0.0, 0.0, 0.0], "optB88-vdW": [0.0, 0.0, 0.0], "RPBE": [-21.3, -19.7, -18.5], "range": [21.3, 19.7, 18.5], "range_without_RPBE": [0.0, 0.0, 0.0]}}}, "in_rev-vdW-DF2": {"apart": {"Ru(Me-amd)2(CO)2*": "Ru to 2 Ru; N to 1 Ru (×3); N to 2 Ru; C to 1 Ru"}, "along_the_path": {"before": {"eV_against_the_top_on_the_structures_mesh": -0.22, "parting_Ru1–C34_Å": 2.05, "bonded": "Ru to 2 Ru; N to 1 Ru (×3); H to 1 Ru; N to 2 Ru; C to 1 Ru"}, "top": {"eV_against_the_top_on_the_structures_mesh": 0.0, "parting_Ru1–C34_Å": 2.61, "bonded": "Ru to 2 Ru; N to 1 Ru (×3); H to 1 Ru; N to 2 Ru; C to 2 Ru"}, "after": {"eV_against_the_top_on_the_structures_mesh": -0.57, "parting_Ru1–C34_Å": 4.36, "bonded": "Ru to 3 Ru; N to 1 Ru (×3); H to 1 Ru; N to 2 Ru; C to 3 Ru"}}, "at_the_top": {"bonds_to_the_slab_Å": {"Ru1–Ru(s)": [2.77, 2.8], "N6–Ru(s)": [2.11], "N12–Ru(s)": [2.17], "H18–Ru(s)": [1.97], "N21–Ru(s)": [2.12, 2.23], "N27–Ru(s)": [2.16], "C34–Ru(s)": [1.92, 2.43]}, "own_bonds_Å": {"C2–N6": 1.47, "N6–C7": 1.33, "C7–C8": 1.51, "Ru1–N12": 2.13, "C7–N12": 1.4, "N12–C13": 1.48, "C17–N21": 1.47, "Ru1–C22": 2.08, "N21–C22": 1.44, "C22–C23": 1.51, "Ru1–N27": 2.15, "C22–N27": 1.4, "N27–C28": 1.47, "Ru1–C32": 1.83, "C32–O33": 1.18, "C34–O35": 1.19}, "bader_charge_e": -1.15, "bader_charges_e": {"Ru1": 0.67, "C2": 0.33, "N6": -1.06, "C7": 0.87, "C8": 0.03, "N12": -1.02, "C13": 0.31, "C17": 0.31, "N21": -0.96, "C22": 0.61, "C23": 0.04, "N27": -1.0, "C28": 0.32, "C32": 0.82, "O33": -1.15, "C34": 0.69, "O35": -1.14}, "work_function_eV": {"the_layer_alone": 4.18, "with_it": 3.72}, "wavenumbers_cm-1": "230i 50 68 70 78 97 100 104 117 132 141 147 151 191 198 218 223 226 231 242 246 250 276 284 291 304 308 386 392 395 402 407 410 434 456 473 498 499 505 521 546 550 585 594 598 755 772 913 941 986 997 1001 1008 1042 1055 1071 1080 1084 1086 1089 1094 1114 1128 1208 1268 1293 1323 1346 1359 1363 1382 1387 1388 1390 1405 1408 1412 1417 1418 1421 1432 1447 1451 1464 1501 1753 1876 2654 2851 2898 2906 2907 2917 2921 2929 2957 2962 2970 2994 2996 3000 3025 3031 3070 3097", "to_the_nearest_spectators_Å": ["H24–H(l) 2.00", "H16–H(l) 2.40", "O35–H(l) 2.53"], "structure_Å": "Ru1 0.00 0.00 2.34; C2 -3.73 2.45 2.76; H3 -4.59 2.20 2.11; H4 -3.83 1.83 3.67; H5 -3.83 3.51 3.04; N6 -2.48 2.22 2.03; C7 -1.35 2.21 2.75; C8 -1.41 2.57 4.22; H9 -0.49 2.33 4.75; H10 -1.60 3.65 4.33; H11 -2.22 2.04 4.73; N12 -0.11 2.12 2.12; C13 1.00 2.82 2.80; H14 1.94 2.58 2.27; H15 1.13 2.51 3.85; H16 0.85 3.91 2.74; C17 -3.37 -0.75 2.39; H18 -4.05 -0.11 1.76; H19 -3.06 -0.07 3.20; H20 -4.01 -1.56 2.78; N21 -2.20 -1.28 1.69; C22 -1.19 -1.68 2.63; C23 -1.63 -2.20 3.98; H24 -2.17 -3.16 3.89; H25 -0.77 -2.36 4.64; H26 -2.29 -1.50 4.50; N27 -0.01 -2.13 2.05; C28 0.90 -2.95 2.87; H29 1.04 -2.53 3.88; H30 1.88 -2.99 2.37; H31 0.51 -3.98 2.93; C32 0.65 0.02 4.05; O33 1.06 0.02 5.16; C34 2.51 -0.29 1.68; O35 3.12 -0.40 2.69; Ru(s) -1.35 -0.24 -0.10; Ru(s) 1.52 -0.18 0.03; Ru(s) -2.63 2.16 -0.07; Ru(s) 0.07 2.19 -0.05; Ru(s) -4.00 -0.15 -0.20; Ru(s) -2.64 -2.49 0.00; Ru(s) 0.13 -2.50 -0.08; Ru(s) 4.15 -0.18 -0.12; H(l) -2.58 -4.14 2.20; H(l) 2.80 5.18 2.15; H(l) 5.36 0.65 2.17"}}, "notes": ["The two faces' tops are bound in unlike ways, so their difference includes a change of path.", "In RPBE the reactant lies above the free molecule at this structure, so barriers and rates from that state mean little there."], "run_times": ["a search for a fragment's layers with the learned potential PET-MAD (162 atoms): 2,599 s on 16 vCPUs (AMD EPYC).", "anneals by molecular dynamics, and relaxations with a learned potential, and not DFT (112 atoms): 93 s on one shared H100.", "relaxations with a learned potential, and not DFT (112 atoms): 1 s on one shared H100.", "rev-vdW-DF2 relaxation of a slab in our DFT code, 4 runs (112 atoms): 84 to 139 s each on 16 vCPUs (AMD EPYC).", "rev-vdW-DF2 single point on a slab in our DFT code, with a search for lower electronic states, 3 runs (112 atoms): 53 to 820 s each on 16 vCPUs (AMD EPYC).", "a search for a fragment's poses with the learned potential PET-MAD (135 atoms): 962 s on 16 vCPUs (AMD EPYC).", "a search for a step's saddles with the learned potential PET-MAD, 4 runs (135 to 147 atoms): 533 to 2,378 s each on 16 vCPUs (AMD EPYC, Intel Xeon).", "a search for a fragment's poses among spectators with the learned potential PET-MAD (147 atoms): 1,818 s on 16 vCPUs (AMD EPYC).", "rev-vdW-DF2 search for a saddle and its ends in our DFT code, with the learned potential PET-MAD choosing the steps, 2 runs (147 atoms): 3,082 to 3,758 s each on 16 vCPUs (AMD EPYC, Intel Xeon).", "r²SCAN+rVV10 single point on a slab in our DFT code, with a search for lower electronic states, 2 runs (112 to 147 atoms): 317 to 1,108 s each on 16 vCPUs (AMD EPYC, Intel Xeon).", "optB88-vdW single point on a slab in our DFT code, with a search for lower electronic states, 2 runs (112 to 147 atoms): 142 to 195 s each on 16 vCPUs (AMD EPYC, Intel Xeon).", "RPBE single point on a slab in our DFT code, with a search for lower electronic states, 2 runs (112 to 147 atoms): 80 to 152 s each on 16 vCPUs (AMD EPYC, Intel Xeon).", "a run of our DFT code that needed more memory (147 atoms): 326 s on 16 vCPUs (AMD EPYC).", "rev-vdW-DF2 single point on a slab in our DFT code, with a search for lower electronic states (147 atoms): 645 s on 32 vCPUs (AMD EPYC).", "rev-vdW-DF2 force constants of an adsorbate by finite differences in our DFT code, 6 runs (147 atoms): 1,282 to 5,360 s each on 16 vCPUs (AMD EPYC, Intel Xeon)."]}